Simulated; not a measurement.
{"reaction": "VCl3(NHtBu) → VCl3 + NHtBu", "what": "Loss of NHtBu from (tert-butylamido)trichlorovanadium as a radical, in the gas", "ligands": {"NHtBu": "tert-butylamido"}, "about": "Each species is calculated as one uncharged molecule in vacuum, in its lowest form found, whatever its form in a real solid, liquid or vapour. Molecules are chosen to fill series, and some have never been made.", "series": ["Loss of NHtBu from MCl3(NHtBu) as a radical, in the gas", "Loss of X from VCl3X as a radical, in the gas"], "method": {"program": "The DFT code, in Gaussian basis sets, with all electrons and scalar relativity (X2C).", "structures": "Shapes, conformers and spins were searched with the learned potential OrbMol-v2. The lowest few of each spin were then relaxed in PBE0-D3(BJ), which also gave the harmonic vibrations. That used x2c-TZVPPall on C and H, and the energies' basis on other atoms.", "energies": "Single points on those structures, each with a search for lower electronic states, in x2c-TZVPPall (quadruple zeta from K on) with added diffuse functions, and with no counterpoise correction. Open shells are unrestricted, and so is a singlet where that lowers it. Each species has the spin that is lowest in ωB97M-V, which is the main method. ωB97M(2) is a double hybrid. Its second-order term can fail badly for a partly filled d shell, above all in the first row.", "CCSD(T)": "On restricted Hartree–Fock orbitals, in x2c-TZVPPall, plus MP2's change on going to x2c-QZVPPall with added diffuse functions. Hf to Hg instead have cc-pwCVTZ-PP and cc-pwCVQZ-PP, with core potentials. The valence is correlated, with any shells just under it, and the rest is frozen. It isn't extrapolated to a complete basis. Where CCSD(T)'s reference wasn't Hartree–Fock's lowest determinant, both runs of MP2 kept that reference, by maximum overlap. ", "thermal_terms": "An ideal gas at 1 bar, of rigid rotors with PBE0-D3(BJ)'s unscaled harmonic vibrations. The entropy of modes under about 100 cm⁻¹ is damped by Grimme's formula. Only one conformer counts, so entropies and free energies of floppy molecules are rough. All the methods share these terms, and the spin–orbit shift.", "charges_and_bond_orders": "Intrinsic charges and spin populations come from the DFT code's own form of intrinsic atomic orbitals, and bond orders are Wiberg–Mayer indices in similar orbitals.", "spin_orbit_coupling": "Only degenerate radicals' first-order lowering is counted, from their PBE0 orbitals, or for a free atom from the DFT code's built-in PBE atom."}, "check_against_measurements": "This reaction counts as unchecked, as the check had too few cases like it. On 30 measured transition metals' bond enthalpies (nearly all to F, Cl or methyl, and none of them to Zr or Hf), ωB97M-V is off by a mean of 18 kJ/mol (4.8%), and passes the marks that were set beforehand.", "check_of_the_search": "Of 139 random reactions that were searched again, with 2.5 times the effort and other random starts, 0 of 263 species and 2 of 32 saddles came out over 4 kJ/mol lower. The largest fall in a barrier was 41 kJ/mol (13%). The reaction enthalpies moved by a mean of 0.1 kJ/mol (0.04%). That leaves out 1 whose repeat hadn't ended.", "doubts": ["Some of these results are doubtful; see the notes after them."], "products_less_reactants": {"enthalpy_at_298_K_kJ_per_mol": {"ωB97M-V": 265.1, "PBE0-D3(BJ)": 275.7, "r²SCAN-D4": 301.5, "ωB97M(2)": 314.5, "CCSD(T)": 308.9}, "agreement": "The 5 values agree on its sign. They span 49 kJ/mol, or 19% of ωB97M-V's.", "its_parts_kJ_per_mol": {"ωB97M-V electronic energy": 276.4, "spin–orbit shift": -1.0, "PBE0-D3(BJ) zero-point energy": -12.2, "heating to 298 K": 1.9}, "PBE0-D3(BJ)_entropy_at_298_K_J_per_mol_K": 188, "ωB97M-V_Gibbs_energy_at_1_bar_kJ_per_mol": {"298 K": 209, "500 K": 169, "700 K": 130}, "D3(BJ)_dispersion's_part_of_PBE0's_value_kJ_per_mol": 21.5}, "the_broken_bond_in_PBE0-D3(BJ)": {"ligand": "NHtBu", "distances_Å": {"V–N": 1.783}, "bond_order": 1.28, "relaxed_force_constant_N_per_m": 406, "ligand's_intrinsic_charge_e": -0.06, "ligand's_Bader_charge_e": -0.24, "electronic_energy_to_part_the_unrelaxed_fragments_kJ_per_mol": 313, "their_relaxation_afterwards_kJ_per_mol": {"the rest": -22, "the ligand": -4}}, "ceilings_on_the_rate": {"method": "A rough ceiling, as no path was searched: the equilibrium constant, times the rate at which the two products would rejoin if every collision of hard spheres 5 Å across did so, and at most kT/h. A barrier to rejoining, a change of spin or the need to line up makes the real rate lower, perhaps by powers of ten. It's the forward rate alone, in the high-pressure limit, so a small molecule at a reactor's pressure can be far slower, and a surface far faster. The rates aren't checked against measurements, and an error of 10 kJ/mol changes one 8-fold at 300 °C. The methods share their entropies, whose error can be tenfold too, and isn't in the spread.", "200 °C": {"log10_of_the_rate_per_s": {"ωB97M-V": -9.5, "PBE0-D3(BJ)": -10.7, "r²SCAN-D4": -13.5, "ωB97M(2)": -15.0, "CCSD(T)": -14.4}, "spread_across_methods_in_powers_of_ten": 5.5, "in_ωB97M-V": {"set_by": "the products' parting", "ΔH_kJ_per_mol": 264, "log10_of_the_prefactor_of_exp(−ΔH/RT)_per_s": 19.6}}, "300 °C": {"log10_of_the_rate_per_s": {"ωB97M-V": -4.4, "PBE0-D3(BJ)": -5.4, "r²SCAN-D4": -7.7, "ωB97M(2)": -8.9, "CCSD(T)": -8.4}, "spread_across_methods_in_powers_of_ten": 4.5, "in_ωB97M-V": {"set_by": "the products' parting", "ΔH_kJ_per_mol": 263, "log10_of_the_prefactor_of_exp(−ΔH/RT)_per_s": 19.5}}, "400 °C": {"log10_of_the_rate_per_s": {"ωB97M-V": -0.8, "PBE0-D3(BJ)": -1.6, "r²SCAN-D4": -3.6, "ωB97M(2)": -4.7, "CCSD(T)": -4.2}, "spread_across_methods_in_powers_of_ten": 3.8, "in_ωB97M-V": {"set_by": "the products' parting", "ΔH_kJ_per_mol": 261, "log10_of_the_prefactor_of_exp(−ΔH/RT)_per_s": 19.5}}}, "species": [{"species": "VCl3(NHtBu)", "name": "(tert-butylamido)trichlorovanadium", "formula": "C4H10Cl3NV", "spin": "doublet", "⟨S²⟩_in_ωB97M-V": 0.782, "starts_relaxed": {"by the learned potential": 24, "by DFT, until clearly higher": 1}, "in_PBE0-D3(BJ)": {"bonds_to_the_centre": [{"ligand": "Cl", "count": 3, "distances_Å": {"V–Cl": 2.154}, "bond_order": 0.97, "relaxed_force_constant_N_per_m": 245, "ligand's_intrinsic_charge_e": -0.37}, {"ligand": "NHtBu", "count": 1, "distances_Å": {"V–N": 1.783}, "bond_order": 1.28, "relaxed_force_constant_N_per_m": 406, "ligand's_intrinsic_charge_e": -0.06}], "angles_degrees": {"Cl–V–Cl": [110, 117], "Cl–V–N": [103, 107, 109]}, "centre's_charge_e": {"intrinsic": 1.2, "Bader": 1.89}, "centre's_intrinsic_spin_population": 1.15, "dipole_moment_D": 4.26, "highest_filled_level_eV": -7.46, "orbital_gap_eV": 3.8, "zero_point_energy_kJ_per_mol": 373.9, "entropy_at_298_K_J_per_mol_K": 485, "strongest_harmonic_infrared_bands_[cm⁻¹,km/mol]": [[483, 182], [586, 82], [1243, 85], [1252, 49], [3139, 39]], "atoms_Å": "V 0.000 0.000 0.000; Cl -1.708 -0.159 -1.303; Cl -0.134 -1.454 1.596; Cl 1.824 -0.004 -1.158; C 1.870 1.693 2.041; C 0.517 2.341 1.789; C 0.703 3.775 1.305; C -0.330 2.308 3.060; N -0.205 1.604 0.750; H 2.391 2.234 2.832; H 2.489 1.715 1.144; H 1.760 0.656 2.365; H 1.286 3.798 0.383; H -0.261 4.255 1.119; H 1.228 4.361 2.062; H 0.167 2.863 3.857; H -0.481 1.280 3.390; H -1.308 2.763 2.888; H -1.048 2.093 0.458"}}, {"species": "VCl3", "name": "vanadium trichloride", "formula": "Cl3V", "spin": "triplet", "⟨S²⟩_in_ωB97M-V": 2.016, "spins_tried": ["singlet", "triplet"], "electronic_energies_of_other_low_spins_over_this_one_kJ_per_mol": {"broken-symmetry singlet (a mixture of spins, with ⟨S²⟩ = 0.93 in ωB97M-V)": {"ωB97M-V": 37.4, "PBE0-D3(BJ)": 37.2, "r²SCAN-D4": 33.5, "ωB97M(2)": 37.1}}, "starts_relaxed": {"by the learned potential": 22, "by DFT, until clearly higher": 10}, "in_PBE0-D3(BJ)": {"bonds_to_the_centre": [{"ligand": "Cl", "count": 1, "distances_Å": {"V–Cl": 2.143}, "bond_order": 0.99, "relaxed_force_constant_N_per_m": 260, "ligand's_intrinsic_charge_e": -0.38}, {"ligand": "Cl", "count": 2, "distances_Å": {"V–Cl": 2.154}, "bond_order": 0.94, "relaxed_force_constant_N_per_m": 244, "ligand's_intrinsic_charge_e": -0.4}], "angles_degrees": {"Cl–V–Cl": [114, 123]}, "centre's_charge_e": {"intrinsic": 1.19, "Bader": 1.69}, "centre's_intrinsic_spin_population": 2.1, "dipole_moment_D": 0.61, "highest_filled_level_eV": -7.94, "orbital_gap_eV": 3.92, "zero_point_energy_kJ_per_mol": 9.8, "entropy_at_298_K_J_per_mol_K": 342, "strongest_harmonic_infrared_bands_[cm⁻¹,km/mol]": [[457, 253], [515, 155]], "atoms_Å": "V 0.000 0.000 0.000; Cl -0.416 1.037 -1.829; Cl -1.446 -0.212 1.583; Cl 1.902 -0.922 0.418"}}, {"species": "NHtBu", "name": "tert-butylaminyl radical", "formula": "C4H10N", "smiles": "CC(C)(C)[NH]", "spin": "doublet", "⟨S²⟩_in_ωB97M-V": 0.754}], "notes_on_the_results": {"doubts": ["ωB97M-V's reaction energy is 44 kJ/mol below CCSD(T)'s 320 (both electronic), so the main value is unsure.", "The DFT code warned of VCl3 in CCSD(T) (reference not lowest), so that method's value is less sure."]}, "run_times": ["search over shapes, conformers and spins, with the learned potential OrbMol-v2, 3 runs (4 to 19 atoms): 16 to 94 s each on 4 vCPUs (AMD EPYC).", "PBE0-D3(BJ) relaxations and vibrations, in the DFT code (19 atoms): 684 s on 8 vCPUs (AMD EPYC).", "single points in four functionals, with PBE0's charges and bond orders, in the DFT code (19 atoms): 411 s on 8 vCPUs (AMD EPYC).", "PBE0-D3(BJ) relaxations and vibrations, in the DFT code, 2 runs (4 to 15 atoms): 48 to 1,504 s each on 4 vCPUs (AMD EPYC).", "single points in four functionals, with PBE0's charges and bond orders, in the DFT code, 3 runs (4 to 15 atoms): 65 to 135 s each on 4 vCPUs (AMD EPYC).", "CCSD(T) in a triple-zeta basis, and MP2 in a quadruple-zeta one, in the DFT code (19 atoms): 138 s on one H200.", "CCSD(T) in a triple-zeta basis, and MP2 in a quadruple-zeta one, in the DFT code, 2 runs (4 atoms): 138 to 175 s each on 8 vCPUs (AMD EPYC).", "CCSD(T) in a triple-zeta basis, and MP2 in a quadruple-zeta one, in the DFT code (15 atoms): 133 s on 16 vCPUs (AMD EPYC).", "PBE0-D3(BJ) single points of the two unrelaxed fragments, in the DFT code (4 atoms): 16 s on 8 vCPUs (AMD EPYC)."]}